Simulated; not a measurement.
{"formula": "K2Li2PaSe4", "space_group": "C2/m", "property": "refractive index and optical absorption", "method": {"name": "r²SCAN+rVV10 by independent particles, moved to HSE06's gap, without excitons, local fields, phonons or spin–orbit coupling", "program": "dft", "known_error": "We have no test on magnets, and in our tests on 54 other crystals with direct gaps over 1.2 eV, it missed the refractive index measured below the gap by 3% on average."}, "notes": ["Spin–orbit coupling, which is left out, splits a partly filled f shell, and may change the gap and this spectrum markedly.", "The onsets share the error of HSE06's gap. We have no test on such magnets, and in our tests on four magnetic dioxides of actinides HSE06 missed the measured gap by 0.3 eV on average.", "The remaining notes are on the crystal's structure and ground state.", "Few compounds of Pa have been made, so a missing competing phase is likelier than usual.", "A partly filled 5f shell has several states in r²SCAN, and a calculation can end in one that is up to 0.1 eV per atom above the lowest, with another gap and another ranking of the magnetic orders.", "r²SCAN puts the filled 5f levels of protactinium too high and the empty ones too low, so the real gap may be much wider than r²SCAN's.", "With spin–orbit coupling a gap in r²SCAN+rVV10 is usually too narrow, so it needn't be nearer the real one than the gap without.", "r²SCAN+rVV10 can choose the wrong magnetic order, or give one to a crystal that really has none."], "caution": "Some of these results are doubtful; see the notes after them.", "values": {"refractive_index_at_long_wavelengths": 2.11, "electronic_permittivity": 4.45, "refractive_index_at_589_nm": 2.2, "refractive_index_at_589_nm_by_polarisation": {"at 6° from c": 2.14, "nearly perpendicular to the bc plane": 2.22, "along b": 2.24}, "birefringence_at_long_wavelengths": 0.087, "birefringence_at_589_nm": 0.105, "abbe_number": null, "onset_of_direct_absorption_at_1_per_μm_eV": 2.64, "onset_above_band_gap_eV": 0.4, "onset_of_direct_absorption_at_10_per_μm_eV": 4.39, "direct_absorption_at_589_nm_per_μm": 0, "efficiency_of_an_ideal_solar_cell_0.5_μm_thick_by_direct_absorption_percent": 6.2}, "structure": {"cell": {"a": 15.361, "b": 4.246, "c": 7.719, "beta": 110.54}, "sites": [["K", "4i", 0.1384, 0, 0.5634], ["Li", "4i", 0.3169, 0, 0.0101], ["Pa", "2a", 0, 0, 0], ["Se", "4i", 0.1979, 0, 0.1778], ["Se", "4i", 0.4833, 0, 0.2401]], "relaxed_in": "r²SCAN+rVV10", "starting_structure": "a calculated one from the Alexandria database"}, "ground_state": {"method": "r²SCAN+rVV10", "program": "dft", "energy_above_hull_meV_per_atom": 3, "magnetic_order": "antiferromagnetic"}, "notes_on_the_results": {"notes": ["Every transition is moved up by 1.39 eV, which makes the least direct gap 2.25 eV, as in HSE06. That is also its band gap, to within 0.02 eV.", "The transition across r²SCAN+rVV10's least direct gap is forbidden or nearly so: its Kane energy 2|p|²/m is under 0.01 eV. No transition at that point up to 3.0 eV higher has a mean Kane energy of 1 eV.", "Direct absorption that is under 1 per μm, but can still matter in a thick piece, begins at the least direct gap of 2.25 eV.", "Some polarisation reaches 1 per μm at 2.56 eV, and each has done so by 3.20 eV. But they don't all reach it at once until 4.18 eV.", "Up to 9 eV, the mean ε₂, smoothed by 0.1 eV, has peaks of 0.29 at 3.5 eV, 5.9 at 6.1 eV and 6.9 at 8.1 eV.", "The mean index rises by 0.0805 from 656 to 486 nm, for an Abbe number of 14.9, which doesn't count, since the crystal absorbs at or near those wavelengths.", "Sunlight (AM1.5G) offers 9.9 mA/cm² above the band gap of 2.24 eV, of which a film 500 nm thick on a mirror, with no reflection at its front, absorbs 3.5. With only the radiative loss of a perfect absorber with that gap, a film's efficiency would be 6.2%. That is as uncertain as the absorption near the edge.", "The shift exceeds the gap that it corrects, so the strength of the absorption near the edge is uncertain. Where that absorption is strong, the index is uncertain too, even at long wavelengths. In a magnet one shift for all transitions is crude, and those within an ion's own shell, which colour many such crystals, are missing. With Pa, spin–orbit coupling could lower the edge by anything from almost nothing to about 1.2 eV, and no value from this spectrum is corrected for that. If p, d or f levels of Pa form a band edge, spin–orbit coupling mixes them, which can brighten a weak or forbidden transition, though not one that parity forbids, and can shrink the spread between polarisations. r²SCAN+rVV10 misplaces the f levels of Pa, so the transitions from or to them are unreliable.", "The remaining notes are on the crystal's structure and ground state.", "The ground state's moments on protactinium are the spins alone, without the orbital moments that spin–orbit coupling brings. The real moments on protactinium, and their order, may be quite different, or they may vanish."]}, "run_times": {"this_property": ["HSE06 single point with band energies, 2 runs (18 atoms, 3×3×3 k-mesh, bands at 8 k-points, spin-polarised): 13 to 16 min each on 32 vCPUs (Intel Xeon).", "PBEsol+U single point, 2 runs (18 atoms, 8 k-points, spin-polarised): 17 s to 4.5 min each on 4 vCPUs (Intel Xeon).", "PBEsol+U search for the lowest filling of the orbitals (18 atoms, 8 k-points, spin-polarised, light settings): 4.4 min on 4 vCPUs (Intel Xeon).", "r²SCAN+rVV10 single point with independent-particle optics, 2 runs (18 atoms, 100 k-points, spin-polarised): 2.0 min (1 k-point for the optics, 52 empty bands) and 43 min (109 empty bands, k·p interpolation between the k-points) on 16 vCPUs (Intel Xeon).", "Together these used 28 vCPU-hours."]}}